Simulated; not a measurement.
{"material": "amorphous Bi₅₀Zr₅₀ oxide", "nominal_atomic_percent": {"Bi": 18.18, "O": 63.64, "Zr": 18.18}, "how_its_cells_were_made": "The learned potential PET-MAD-S 1.6 cooled 6 melts of about 99 atoms (starting temperature 4000 to 4400 K) at 87 to 97 K/ps, with its pressure corrected to DFT's, to 45% of their starting temperature, and then to 300 K in a few ps. VASP, in r²SCAN+rVV10 without spin, then relaxed each glass's atoms and volume at 0 K. Springs kept the hot anions from pairing. So fast a quench leaves more disorder than a real glass has, and the composition may really crystallise or unmix.", "cell": "Number 2 of 6. One cell's values scatter about the glass's.", "atoms_in_the_cell": {"Bi": 18, "O": 63, "Zr": 18}, "structure": {"method": "A learned potential's quench, last relaxed in r²SCAN+rVV10 by our DFT code.", "cubic_cell_side_angstrom": 11.393, "positions_angstrom": {"Bi": [[3.12, 5.44, 7.83], [1.06, 7.99, 4.87], [10.41, 1.13, 10.99], [8.07, 3.17, 9.14], [6.97, 6.77, 8.02], [1.06, 9.67, 1.73], [4.26, 1.01, 7.11], [0.24, 4.77, 5.45], [5.0, 8.6, 10.45], [9.32, 10.68, 2.97], [3.14, 0.78, 1.28], [7.21, 10.9, 8.46], [10.77, 5.3, 8.74], [5.92, 8.63, 2.5], [9.57, 8.75, 10.77], [0.79, 4.27, 0.28], [7.54, 6.15, 0.16], [6.48, 1.1, 3.69]], "O": [[11.06, 6.69, 7.23], [4.71, 2.9, 6.14], [2.31, 2.2, 2.66], [4.41, 11.12, 2.82], [0.87, 6.0, 10.12], [8.78, 9.53, 8.58], [5.55, 0.12, 5.56], [4.97, 2.5, 3.45], [5.82, 6.71, 9.87], [5.1, 6.58, 6.86], [10.21, 3.83, 6.66], [1.69, 9.95, 10.97], [2.59, 7.17, 3.52], [0.16, 8.03, 0.57], [7.83, 5.02, 2.79], [4.92, 1.65, 0.61], [10.62, 10.72, 1.33], [0.18, 9.75, 6.57], [2.56, 2.12, 10.78], [5.3, 4.67, 0.86], [2.96, 4.67, 0.16], [1.19, 4.29, 7.86], [11.12, 2.31, 1.41], [1.15, 5.69, 1.86], [11.23, 2.69, 9.7], [3.42, 10.33, 6.81], [10.32, 3.53, 3.99], [7.57, 8.13, 3.55], [10.25, 6.24, 3.98], [3.13, 7.59, 0.37], [4.69, 8.58, 5.0], [11.18, 8.52, 3.08], [1.25, 2.88, 4.94], [8.95, 8.05, 5.98], [1.8, 1.1, 7.61], [7.76, 11.19, 1.54], [6.59, 8.03, 0.56], [5.07, 6.7, 2.71], [8.82, 6.9, 9.89], [10.04, 4.85, 1.18], [2.03, 9.84, 4.62], [5.73, 5.1, 4.68], [3.63, 3.46, 8.88], [10.57, 0.94, 6.05], [7.06, 2.61, 1.98], [11.15, 8.47, 9.31], [3.02, 0.96, 5.26], [3.16, 8.07, 8.95], [5.8, 9.01, 8.29], [6.6, 4.59, 8.2], [7.44, 2.82, 4.71], [7.81, 2.38, 7.17], [3.04, 4.84, 5.74], [8.81, 2.32, 0.32], [7.94, 5.41, 6.05], [9.39, 1.41, 3.4], [0.41, 0.14, 3.84], [3.66, 4.67, 3.24], [8.39, 0.95, 9.74], [2.71, 7.29, 6.29], [6.35, 10.86, 10.4], [6.3, 2.68, 10.18], [9.05, 7.38, 1.15]], "Zr": [[7.0, 1.11, 0.16], [4.37, 3.34, 10.84], [9.02, 3.36, 2.2], [0.3, 1.99, 3.3], [10.71, 6.69, 2.02], [4.11, 8.52, 7.18], [3.29, 3.07, 4.53], [3.25, 6.05, 1.67], [1.71, 2.53, 8.92], [6.51, 3.96, 6.22], [9.32, 2.38, 5.62], [1.58, 8.12, 10.3], [5.88, 4.28, 2.74], [10.22, 8.59, 7.41], [4.11, 6.42, 4.75], [1.01, 0.05, 5.88], [3.95, 10.46, 4.65], [8.42, 6.67, 4.6]]}}, "density": {"method": "The volume that VASP's r²SCAN+rVV10 gave after the learned potential's quench.", "known_error": "It was 4% from the measured density (root mean square) in 45 oxide glasses and dense films.", "g_per_cm3": 7.2}, "thermal_conductivity": {"method": "Calculated by the harmonic theory of Allen and Feldman, in r²SCAN+rVV10 without spin, by our plane-wave PAW DFT code. That relaxed the cell's atoms again at its volume, to 0.003 eV/Å, and found its force constants by perturbation theory, at 500 eV and Γ. They were interpolated to 4×4×4 wavevectors, with the long-ranged forces of the Born charges. A mode's diffusivity sums its couplings to the others by the heat flux, and we gave that sum's delta function a Gaussian's standard deviation of 0.96 meV, which is four spacings of the lower half of the modes. The modes have Bose–Einstein statistics, and the structure is frozen at every temperature. Anharmonicity, the long free paths of sound waves, any electrons' heat and a film's interfaces are left out.", "known_error": "It usually reads low, and it failed its check on films. For about 55 bulk oxide glasses at room temperature, it gave a median 0.8 of the measured value, and 0.65 to 1.1 for eight in ten. About a quarter of those were measured as diffusivities, which we multiplied by our own heat capacities. For 19 oxide and nitride films the median was 0.8 too, but that range was 0.5 to 1.6, and it predicted the changes between one laboratory's films no better than assuming none. In–Zn and In–Ga–Zn oxides read 0.45 to 0.75, and no oxide of Hf or Zr could be checked. Other temperatures are nearly unchecked, and the cold values can be much lower still, as Si₃N₄'s was at 100 K.", "at_300_k_w_per_m_k": 0.68, "along_x_y_and_z_at_300_k_w_per_m_k": [0.701, 0.619, 0.718], "by_temperature_w_per_m_k": {"100 K": 0.341, "150 K": 0.473, "200 K": 0.568, "250 K": 0.634, "300 K": 0.68, "400 K": 0.734, "500 K": 0.764, "600 K": 0.781}}, "dielectric_response": {"method": "Perturbation theory in r²SCAN+rVV10 by our DFT code, on a shifted 2×2×2 mesh, with the ions' part from the harmonic modes at Γ. One soft mode can dominate that part in a cell.", "known_error": "These weren't themselves checked against measurements. In 356 oxide cells both constants were a median 2% above those of a method in VASP, whose static constant erred by about 25% against measured oxides. That one was 1.6 to 1.8 times too high for five of nine films with much La or Zr, and only 0.4 to 0.6 of the four highest measured constants, those of Nb₂O₅, SrTa₂O₆, LaLuO₃ and a bismuth borate.", "electronic_dielectric_constant": 5.06, "static_dielectric_constant": 28.9, "mean_born_charges_e": {"Bi": 4.09, "O": -2.66, "Zr": 5.21}}, "run_times": ["r²SCAN+rVV10 relaxation, perturbation theory with a field and Allen–Feldman sums in our DFT code (99 atoms): 655 s on 16 vCPUs (AMD EPYC)."]}